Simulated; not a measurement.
{"material": "amorphous Mo₅₉Ta₂₉Ni₁₂", "nominal_atomic_percent": {"Mo": 59.0, "Ni": 12.0, "Ta": 29.0}, "how_its_cells_were_made": "The learned potential PET-MAD-S 1.6 cooled 6 melts of about 100 atoms (starting temperature 2200 to 2600 K) at 18 to 21 K/ps, with its pressure corrected to DFT's, to 45% of their starting temperature, and then to 300 K in a few ps. VASP, in r²SCAN at one k-point, without spin, then relaxed each glass's atoms and volume at 0 K. So fast a quench leaves more disorder than a real glass has, and the composition may really crystallise or unmix.", "cell": "Number 2 of 6. One cell's values scatter about the glass's.", "atoms_in_the_cell": {"Mo": 60, "Ni": 12, "Ta": 30}, "structure": {"method": "A learned potential's quench, relaxed in r²SCAN by VASP.", "cubic_cell_side_angstrom": 11.803, "positions_angstrom": {"Mo": [[11.32, 11.02, 3.19], [8.66, 9.71, 4.55], [1.3, 9.71, 1.42], [1.86, 10.38, 9.92], [1.93, 4.99, 11.44], [4.84, 6.73, 7.89], [1.61, 3.95, 5.3], [6.24, 8.84, 6.06], [9.35, 5.77, 8.74], [4.51, 11.15, 5.73], [6.02, 11.2, 7.95], [11.33, 9.81, 8.39], [1.45, 6.49, 4.42], [7.4, 1.52, 2.9], [7.94, 1.02, 7.69], [8.2, 3.22, 1.13], [3.78, 3.71, 7.39], [5.5, 6.85, 3.35], [1.02, 2.44, 7.36], [10.46, 7.65, 4.25], [7.8, 2.85, 5.61], [7.43, 7.03, 7.45], [1.0, 8.94, 4.05], [7.02, 5.93, 1.14], [3.99, 9.37, 7.94], [3.83, 10.55, 1.25], [0.32, 6.92, 1.65], [4.69, 0.59, 2.91], [5.51, 3.56, 2.17], [2.74, 10.78, 3.78], [6.86, 4.13, 8.32], [1.85, 5.33, 8.5], [11.26, 4.99, 3.96], [4.24, 4.95, 9.83], [6.92, 11.79, 5.21], [0.52, 0.97, 4.83], [9.71, 11.53, 9.58], [2.94, 1.44, 5.72], [9.11, 8.42, 9.47], [10.51, 8.92, 1.87], [8.96, 10.06, 11.61], [5.11, 1.96, 9.71], [10.78, 0.61, 7.26], [0.52, 0.83, 9.5], [5.55, 2.0, 7.06], [8.93, 4.55, 10.85], [6.13, 3.96, 11.3], [2.82, 2.54, 3.32], [9.37, 7.13, 11.8], [2.8, 0.47, 11.31], [8.67, 11.1, 2.45], [0.91, 2.39, 0.31], [3.81, 5.16, 4.11], [1.68, 0.68, 2.07], [7.68, 7.22, 4.46], [10.33, 1.46, 2.18], [11.58, 8.97, 11.01], [2.07, 7.92, 9.09], [1.89, 4.87, 2.28], [9.73, 7.76, 6.69]], "Ni": [[6.42, 8.86, 8.76], [6.98, 8.86, 11.02], [6.55, 10.59, 0.94], [0.32, 2.89, 3.09], [10.83, 2.95, 5.54], [7.22, 4.58, 3.66], [4.61, 7.8, 10.19], [3.02, 6.07, 6.39], [11.39, 7.3, 8.54], [8.4, 0.64, 0.41], [9.4, 3.32, 3.54], [7.13, 11.39, 10.27]], "Ta": [[11.7, 3.82, 9.68], [4.81, 10.41, 10.46], [3.64, 8.37, 5.36], [11.56, 5.26, 6.86], [5.88, 1.13, 0.43], [7.74, 2.09, 10.12], [7.88, 8.45, 1.95], [8.53, 10.12, 7.29], [2.51, 2.78, 9.71], [9.44, 0.75, 4.95], [11.06, 4.37, 1.04], [2.52, 7.81, 11.65], [1.01, 7.96, 6.66], [3.41, 0.42, 8.32], [4.35, 5.68, 0.81], [9.63, 3.11, 7.89], [5.71, 9.75, 3.44], [11.65, 6.4, 10.68], [11.06, 10.21, 5.76], [3.16, 7.94, 2.6], [1.79, 10.72, 6.71], [6.82, 6.48, 10.2], [10.27, 2.03, 11.21], [9.23, 5.81, 2.54], [5.29, 8.29, 0.83], [5.85, 5.16, 5.93], [3.59, 2.84, 0.56], [8.94, 5.17, 5.8], [11.44, 11.45, 0.25], [5.29, 2.63, 4.58]]}}, "density": {"method": "The volume that VASP's r²SCAN gave after the learned potential's quench.", "known_error": "Against 31 measured amorphous metals it was 3% high on average, and its root-mean-square error in a change was 9%.", "g_per_cm3": 12.0}, "resistivity": {"method": "Calculated by the Kubo–Greenwood formula, in r²SCAN without spin, by our plane-wave PAW DFT code, at 500 eV on a shifted 3×3×3 mesh. The formula's delta function is broadened to a half-width of 0.1 eV at 1/e of its height. The conductivity is averaged over the axes. The structure is VASP's relaxed one, with no thermal motion, so the temperature enters only by the Fermi function. Spin–orbit coupling, localisation beyond the cell, and a real sample's impurities, voids and surfaces are left out.", "known_error": "It narrowly missed our bar on 93 measured amorphous metals with under 40% of Mn, Fe and Co. It was about 10% low on average, and the root-mean-square error of the logarithm was 26% (32% among films), against 53% for one constant. By a split made afterwards, the 71 that are based on transition metals give 21% against 28%, with 83% of clearly different pairs in the right order, where our bar is 85%. All ten that measure over 300 µΩ cm came out at 0.4 to 0.7 of that. Only one of the 93 held nitrogen, and none was a boride or phosphide of an early transition metal.", "cautions": ["Some of these results are doubtful; see the notes after them."], "at_300_k_microohm_cm": 136.0, "at_other_broadenings_microohm_cm": {"0.05 eV": 136.0, "0.2 eV": 127.0, "0.4 eV": 118.0}, "notes_on_the_results": {"cautions": ["In this cell, the program found no broadening at which the conductivity is level at 300 K.", "Among the checked alloys that were calculated at 100 to 200 µΩ cm, one constant did as well as this method (22%), so a small difference from another such alloy may not be real."]}}, "density_of_states": {"method": "Our sums over the same levels, in r²SCAN without spin, by our plane-wave PAW DFT code, each broadened by exp(−x²/s²) with s = 0.15 eV, and counting both spins.", "known_error": "It wasn't checked against measurements. A measured Sommerfeld coefficient is larger than the bare one, by the electrons' coupling to vibrations and spins.", "at_the_fermi_level_per_ev_and_atom": 0.82}, "run_times": ["r²SCAN ground state and Kubo–Greenwood sums in our DFT code (102 atoms): 352 s on 16 vCPUs (AMD EPYC)."]}